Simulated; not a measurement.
{"formula": "Ag3AuF6", "space_group": "P2_1/c", "property": "band gap", "method": {"name": "HSE06, without phonons or spin–orbit coupling, but for the values that name the coupling", "program": "dft", "known_error": "In our one test on a compound with trivalent Cu, Ag or Au, the mixed-valent AgO, HSE06's gap was a few tenths of an eV narrower than the measured one, though it often overstates other metals' gaps between d levels."}, "notes": ["The change that spin–orbit coupling makes to the gap is from HSE06 made self-consistent with it.", "Coordinates of k are in the reciprocal axes of the conventional cell."], "structure": {"cell": {"a": 6.427, "b": 6.038, "c": 8.489, "beta": 114.68}, "sites": [["Ag", "2a", 0, 0, 0], ["Ag", "4e", 0.1921, 0.0727, 0.7272], ["Au", "2d", 0.5, 0, 0.5], ["F", "4e", 0.0834, 0.1893, 0.4147], ["F", "4e", 0.3019, 0.7381, 0.4359], ["F", "4e", 0.4097, 0.0756, 0.2557]], "relaxed_in": "r²SCAN", "starting_structure": "a calculated one from the Alexandria database"}, "values": {"band_gap_eV": 2.15, "gap_type": "indirect", "valence_top_at": "Γ", "conduction_bottom_at": "zone-boundary point k = (0.5, 0, 0)", "least_direct_gap_eV": 2.2, "least_direct_gap_at": "zone-boundary point k = (0.5, 0, 0)", "band_gap_with_spin_orbit_eV": 2.21, "least_direct_gap_with_spin_orbit_eV": 2.25}, "ground_state": {"method": "r²SCAN", "program": "dft", "energy_above_hull_meV_per_atom": 49, "band_gap_eV": 0.96, "band_gap_with_spin_orbit_eV": 0.98, "magnetic_order": "none"}, "notes_on_the_results": {"notes": ["In hindsight, the test on AgO probably shows no error of HSE06's."]}, "run_times": {"this_property": ["HSE06 single point with band energies (20 atoms, 72 k-points, bands at 5 k-points): 30 s on 32 vCPUs (AMD EPYC).", "HSE06 single point with band energies (20 atoms, 18 k-points, bands at 2 k-points): 18 s on 16 vCPUs (AMD EPYC).", "HSE06+SOC single point with band energies (20 atoms, 18 k-points, bands at 2 k-points): 90 s on 32 vCPUs (AMD EPYC).", "Together these used 69 vCPU-minutes."]}}